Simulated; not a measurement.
{"formula": "C4H6Cl2CuN2O2", "space_group": "Pc", "property": "band gap and magnetic moments under pressure", "method": {"name": "r²SCAN+rVV10, from cells of slightly less and more volume with the shape and atoms relaxed, at 0 K", "program": "dft", "known_error": "In our tests of r²SCAN on nine mostly stiff crystals without moments, the gap's dE/d ln V was on average 1.0 eV from the measured one and its dE/dP 7 meV per GPa, though a soft crystal's error per GPa can be many times that, and those tests say nothing of a magnet's slopes."}, "notes": ["Its molecules, chains or layers are only weakly bound to one another, so the modulus, and any slope per GPa, is rough.", "The remaining notes are on the crystal's structure and ground state.", "r²SCAN binds monovalent Cu in oxides too weakly against divalent Cu and the metal, by about 0.1 eV for each Cu atom in our test against measurement. So it makes Cu₂O unstable against CuO and Cu, though the real one is stable. r²SCAN binds monovalent Cu in halides too weakly against divalent Cu and the metal, by 0.3 to 0.5 eV for each Cu atom in our tests against measurement. So it makes the real CuCl, CuBr and CuI unstable, and halides with less Cu too stable.", "Without a U, the gap in r²SCAN+rVV10 of a compound with moments on an open d shell can be several times too narrow.", "r²SCAN+rVV10 can choose the wrong magnetic order, or give one to a crystal that really has none."], "caution": "Some of these results are doubtful; see the notes after them.", "structure": {"cell": {"a": 9.477, "b": 3.724, "c": 11.87, "beta": 121.13}, "sites": [["Cu", "2a", -0.0005, 0.1833, 0.0009], ["C", "2a", 0.2884, -0.0047, 0.9818], ["C", "2a", 0.3541, 0.291, 0.177], ["C", "2a", 0.4528, 0.0748, 0.5255], ["C", "2a", 0.5674, 0.0373, 0.1502], ["O", "2a", 0.0579, 0.1205, 0.656], ["O", "2a", 0.3185, 0.4707, 0.2466], ["N", "2a", 0.2394, 0.1606, 0.0554], ["N", "2a", 0.5173, 0.2159, 0.2211], ["H", "2a", 0.1504, 0.2957, 0.6888], ["H", "2a", 0.1914, 0.0892, 0.3848], ["H", "2a", 0.4884, 0.2157, 0.4646], ["H", "2a", 0.6031, 0.3137, 0.3126], ["H", "2a", 0.6988, -0.0064, 0.1965], ["H", "2a", 0.9662, 0.2364, 0.6563], ["Cl", "2a", 0.7527, 0.2724, 0.9811], ["Cl", "2a", 0.9365, 0.4481, 0.3325]], "relaxed_in": "r²SCAN+rVV10", "starting_structure": "a measured one from the Crystallography Open Database"}, "values": {"gap_slope_with_pressure_meV_per_GPa": -16.4, "gap_slope_with_log_volume_eV": 0.3, "least_direct_gap_slope_with_log_volume_eV": 1.9, "log_moment_slope_with_log_volume": 0.06, "hydrostatic_bulk_modulus_GPa": 18.2}, "ground_state": {"method": "r²SCAN+rVV10", "program": "dft", "energy_above_hull_meV_per_atom": 159, "band_gap_eV": 1.52, "magnetic_order": "ferromagnetic", "kind_of_order_is_decided_in_this_method": false}, "notes_on_the_results": {"notes": ["With 2% less and more volume (steps of 0.02 in ln V), and the shape and atoms relaxed, in the same magnetic order, the pressure changes by +0.39 and −0.33 GPa, which is a bulk modulus of 18.2 GPa. Each 1% of volume changes a by 0.30%, b by 0.58% and c by 0.32%, and the angles too.", "The r²SCAN+rVV10 gap changes by −6 meV when squeezed and by +6 meV when stretched, so dE/d ln V is 0.30 eV and dE/dP is −16.4 meV per GPa.", "The least direct gap changes by −38 meV when squeezed and by +37 meV when stretched, so its dE/d ln V is 1.90 eV and its dE/dP is −104.1 meV per GPa.", "The integral of the spin density's size, which is 0.07 μB per atom, changes by −0.11% when squeezed and by +0.11% when stretched, so d ln m/d ln V is 0.06. The net moment doesn't change.", "A slope of under 1 eV in the volume is within the method's error, so even its sign is unsure.", "The remaining notes are on the crystal's structure and ground state.", "The magnetic order is undecided, since the lowest states are too close to rank with confidence.", "The gap depends on the order: in r²SCAN+rVV10 and on the same k-points, another state, with opposed spins and no net moment, has a gap that is 0.05 eV wider."]}, "run_times": {"this_property": ["r²SCAN+rVV10 relaxation in a fixed cell, 9 runs (34 atoms, 100 k-points, spin-polarised): from 31 s (3 steps) to 3.6 min (8 steps) on 16 vCPUs, summing to 17 min.", "r²SCAN+rVV10 single point with band energies, 3 runs (34 atoms, 100 k-points, spin-polarised): from 21 s (bands at 34 k-points) to 69 s (bands at 44 k-points) on 16 vCPUs, summing to 2.5 min.", "Together these used 5.3 vCPU-hours."]}}